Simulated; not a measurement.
{"formula": "HfZr3Ga2", "space_group": "Fmm2", "property": "surface energy and work function", "of": {"face": "(1 1 1)", "terminations": ["Zr, with Ga at 0.41 Å, Zr at 0.80 Å and Hf at 2.11 Å beneath it as cut", "Zr, with Ga at 0.41 Å and Hf at 0.81 Å beneath it as cut"]}, "method": {"name": "r²SCAN on a slab", "program": "dft", "known_error": "In our r²SCAN tests, work functions were 0.2 eV too low on average and up to 0.7 (37 faces of 16 crystals), and five elements' mean surface energies within 21% of measurement; compounds' are untested."}, "notes": ["The surface stress is rough: in our test on one face of a metal, it went from 0.8 to 1.9 N/m with the mesh and the thickness.", "The cut breaks 17.4 Zr–Zr (2.88 to 3.58 Å), 13.9 Hf–Zr (3.25 to 3.59 Å), 10.4 Zr–Ga (2.86 to 2.89 Å), 3.5 Ga–Ga (2.70 Å) and 3.5 Hf–Ga (2.86 Å) bonds per nm², for the two new faces together.", "The slab's two sides differ, so its energy and stress are their means, and any pair of numbers is in the order of the terminations.", "The slab is bare and stoichiometric. A learned potential (PET-OMat) chose its cut and starting positions, from which r²SCAN relaxed it, with its middle held. A reconstruction may have been missed, and no other thickness was tried.", "The values leave out spin–orbit coupling."], "values": {"mean_surface_energy_J_per_m2": 1.84, "work_function_eV": [3.57, 3.62], "mean_tensile_surface_stress_averaged_over_directions_N_per_m": 1.9, "outer_atoms_move_out_from_slab_middle_A": [{"Zr": -0.2}, {"Zr": -0.19}]}, "structure": {"cell": {"a": 5.398, "b": 9.411, "c": 9.522}, "sites": [["Hf", "4a", 0, 0, 0], ["Zr", "4a", 0, 0, 0.3101], ["Zr", "8c", 0, 0.1529, 0.6545], ["Ga", "8b", 0.25, 0.25, 0.4047]], "relaxed_in": "r²SCAN", "starting_structure": "a calculated one from the Open Quantum Materials Database", "slab": {"atoms": 24, "thickness_A": 16.8, "surface_cell": {"a": 5.42, "b": 5.47, "gamma": 75.8}}}, "ground_state": {"method": "r²SCAN", "program": "dft", "energy_above_hull_meV_per_atom": 4, "magnetic_order": "none"}, "notes_on_the_results": {"notes": ["Another cut of this face gives 1.85 J/m², as the mean of its two sides."]}, "run_times": {"this_property": ["The learned potential PET-OMat, first guess at the structure, which DFT may not use (6 atoms): 9 s on 4 vCPUs (AMD EPYC).", "The learned potential PET-OMat, screening and relaxations of candidate slabs, 3 runs (at most 112 atoms): from 30 s (1 face) to 2.1 min (12 faces) on 16 vCPUs (AMD EPYC), summing to 3.2 min.", "r²SCAN relaxation in a fixed cell, 5 runs (49 k-points, cell with vacuum): from 16 s (18 atoms, 5 steps) to 3.0 min (24 atoms, 6 steps) on 16 vCPUs, summing to 6.8 min.", "r²SCAN single point, 7 runs: from 21 s (18 atoms, 121 k-points, cell with vacuum) to 2.4 min (24 atoms, 100 k-points, cell with vacuum) on 16 vCPUs, summing to 8.2 min.", "r²SCAN single point (6 atoms, 1,600 k-points): 2.4 min on 4 vCPUs (Intel Xeon).", "Together these used 5.1 vCPU-hours.", "These runs were for 5 cuts of its faces together."]}}